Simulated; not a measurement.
{"material": "amorphous La₂Si₂O₇", "defect": "Sr in place of La", "method": "These results are calculated by density functional theory, in the hybrid HSE06 unless a key names another functional. The film is modelled by 6 periodic cells, with no surface, which were chosen from 8 for a low energy, a wide gap and few dangling bonds. First the learned potential PET-MAD-S 1.6 quenched them from the melt at about 70 K/ps, with springs to keep hot anions from pairing. r²SCAN then aged each by keeping whichever of over 100 local disturbances lowered it, and r²SCAN+rVV10 relaxed it to zero stress. Plain r²SCAN then relaxed its atoms once more. Each site is a random La atom of a cell. The film only relaxes about the defect, and isn't melted or annealed with it, so an impurity that was there during growth may be bonded otherwise. Our plane-wave PAW DFT code relaxed each charge at fixed volume and spin, first in r²SCAN (500 eV) from distorted starts and from the neighbouring charges' structures, and then in HSE06 (450 eV) from the best of those, at Γ. Spin–orbit coupling and zero-point motion are left out. Charged cells have Kumagai and Oba's correction, and vertical levels that of Gake et al., both in our own code, with the film's dielectric constants from perturbation theory in r²SCAN, at Γ in one to three of its cells.", "known_error": "In our tests, mostly on vacancies, H and main-group guests in oxides and nitrides, a site's thermodynamic level in HSE06 moved by 0.05 eV in VASP at the same structures (root mean square), by 0.2 in a cell four times as large, and by 0.2 with 60% more starts, which moved a mean of six sites by 0.1. Most hardly moved, and a few by 1 eV or more. Those starts moved HSE06's vertical levels by 0.4 eV, and formation energies in both HSE06 and r²SCAN by 0.2, apart from two sites in Si₃N₄. Where we compared them, HSE06's gaps of such cells lay from about 1.5 eV under measured ones (SiO₂ and AlN) to about 1 over (Nb₂O₅), so whether a level near an edge is in a real film's gap isn't settled.", "check_against_measurements": "In HSE06, eleven vertical levels in amorphous oxides were 0.9 eV from measured absorption, photoemission and detrapping energies (root mean square), which misses our bar of 0.6, though an absorption also has the attraction that these leave out. The error in a change was 1.2 eV, against 2.1 for predicting none. HSE06's thermodynamic levels in two silicate glasses failed against redox potentials in melts: under 80% of pairs were in order, and changes were worse than predicting none. A melt compensates each charge and these cells don't, and the errors follow the defect's charge, by about 1 eV for each unit.", "definitions": "A level is the Fermi level at which two relaxed charges are equal in energy, whatever barrier lies between them. A vertical level keeps the atoms of its first charge, and has no attraction between electron and hole. Each method's edges are its own highest filled and lowest empty levels of the same cell with nothing added. They can be tail states, and they and the film's own traps can lie on the miscoordinated atoms that a fast quench leaves. U is the level at which a charge gains an electron less that at which it loses one. It is given only at sites where every carrier is on or beside the defect, and the spin on the Sr changes in both steps with no bond between anions made or broken, so its mean needn't be the difference of the mean levels. A carrier counts as spread if under about half of it lies in a sphere of 15 atoms' volume. So small a cell can't hold a shallow, hydrogen-like state. A state with no unpaired electron is spin-restricted. Each method has its own state of each charge, which is the lowest that it found, except that one with a spread carrier has to be 0.7 eV lower to count, and one with a carrier trapped elsewhere 0.5 eV. Charges that weren't tried can be lower, as the film itself can trap further carriers. A bond is any contact within 0.45 Å of the covalent radii's sum that no third atom bridges at over 80°. Formation energies have the Fermi level at the method's own valence edge, and exchange atoms with fcc Sr and double hcp La. They leave out what the glass itself gained, where undoing the defect shows a gain. If the Sr held all the change, its formal valence would be the charge plus 3. An atom's spin or share is that in its Voronoi cell.", "charges_tried": ["0", "−1"], "site": "2 of 6", "place_angstrom": [2.91, 9.39, 6.31], "bonds_of_the_La_that_was_there_in_r2scan": "O at 2.31, O at 2.35, O at 2.36, O at 2.38, O at 2.39, O at 2.43 Å", "the_host_cells_atoms_by_number_of_bonds_in_r2scan": {"La": {"6": 3, "7": 6, "8": 11}, "O": {"2": 3, "3": 46, "4": 21}, "Si": {"4": 20}}, "structure_before_relaxing_made_from_the_r2scan_host": {"lattice_angstrom": [[11.827, -0.189, -0.436], [-0.199, 11.083, 0.387], [-0.418, 0.364, 11.994]], "positions_angstrom": {"La1": [1.03, 6.84, 3.81], "La2": [10.43, 5.67, 6.01], "La3": [8.43, 5.66, 9.57], "La4": [3.99, 1.27, 1.88], "La5": [5.82, 4.3, 0.14], "La6": [7.05, 10.59, 5.03], "La7": [8.84, 6.11, 2.24], "La8": [1.8, 6.75, 9.69], "La9": [2.69, 10.22, 9.88], "La10": [7.77, 9.98, 1.3], "La11": [11.55, 1.12, 1.29], "La12": [2.99, 3.25, 8.86], "La13": [9.23, 2.0, 6.92], "La14": [5.1, 6.84, 8.0], "La15": [2.03, 3.06, 4.61], "La16": [10.99, 10.38, 5.57], "La17": [5.8, 3.87, 4.61], "La18": [10.89, 8.59, 11.68], "La19": [8.29, 9.49, 8.28], "O20": [2.77, 7.09, 5.68], "O21": [8.95, 10.99, 6.29], "O22": [1.11, 5.15, 5.8], "O23": [4.07, 0.0, 7.26], "O24": [2.17, 2.31, 6.85], "O25": [2.13, 4.99, 2.81], "O26": [11.23, 2.18, 9.66], "O27": [1.05, 8.43, 1.99], "O28": [6.11, 4.75, 8.75], "O29": [0.45, 8.97, 9.79], "O30": [10.27, 4.05, 8.0], "O31": [6.45, 2.63, 1.75], "O32": [5.21, 0.39, 9.42], "O33": [1.73, 1.18, 9.04], "O34": [5.89, 10.26, 2.7], "O35": [4.79, 6.58, 1.01], "O36": [1.58, 9.41, 4.34], "O37": [9.56, 0.3, 8.83], "O38": [3.09, 4.09, 12.76], "O39": [-0.1, 6.92, 8.24], "O40": [9.83, 8.36, 1.66], "O41": [7.16, 8.4, 6.33], "O42": [2.78, 8.4, 11.36], "O43": [4.95, 7.71, 3.37], "O44": [5.21, 2.36, 7.78], "O45": [7.23, 3.42, 6.64], "O46": [10.95, 10.37, 3.06], "O47": [11.35, 2.41, 3.29], "O48": [6.78, 0.2, 7.2], "O49": [1.0, 4.36, 9.55], "O50": [6.89, 7.72, 9.32], "O51": [4.47, 0.16, -0.29], "O52": [9.88, 7.75, 9.54], "O53": [4.22, 6.35, 10.51], "O54": [8.41, 6.4, 4.69], "O55": [9.17, 1.73, 11.07], "O56": [7.08, 7.73, 1.85], "O57": [10.85, 7.92, 4.13], "O58": [8.65, 9.45, 3.68], "O59": [6.31, 5.38, 2.65], "O60": [6.08, 6.04, 5.99], "O61": [8.91, 3.49, 2.67], "O62": [4.16, 2.32, 3.9], "O63": [11.52, 1.29, 6.61], "O64": [6.67, 1.3, 11.32], "O65": [3.29, 8.36, 8.47], "O66": [7.57, 3.89, 11.29], "O67": [4.69, 9.82, 4.89], "O68": [1.9, 2.44, 2.27], "O69": [10.53, 5.81, 0.51], "O70": [3.0, 5.49, 7.84], "O71": [7.98, 9.22, 11.2], "O72": [10.54, 4.64, 10.42], "O73": [7.57, 2.56, 9.08], "O74": [4.69, 2.82, 10.55], "O75": [8.45, 6.34, 7.27], "O76": [5.42, 8.64, 11.3], "O77": [10.81, 5.09, 3.42], "O78": [3.41, 9.66, 2.52], "O79": [0.43, 6.75, 11.61], "O80": [10.78, 11.03, 11.55], "O81": [7.37, 1.86, 4.06], "O82": [1.22, 10.73, 7.26], "O83": [10.42, 8.93, 7.3], "O84": [7.2, 6.57, 11.58], "O85": [9.87, 3.5, 5.2], "O86": [1.48, 11.13, 2.13], "O87": [0.69, 4.02, 0.8], "O88": [3.65, 4.54, 5.53], "O89": [8.69, 1.0, 1.83], "Si90": [10.1, 8.98, 3.14], "Si91": [1.76, 9.68, 2.75], "Si92": [4.15, 7.63, 11.54], "Si93": [7.51, 6.82, 5.98], "Si94": [6.5, 3.36, 8.05], "Si95": [2.63, 5.58, 6.24], "Si96": [6.91, 8.04, 10.94], "Si97": [-0.56, 5.61, 12.13], "Si98": [1.21, 1.16, 7.49], "Si99": [10.27, 0.93, 10.11], "Si100": [11.28, 3.74, 9.22], "Si101": [10.29, 3.56, 3.65], "Si102": [7.83, 2.18, 2.52], "Si103": [4.75, 9.32, 3.36], "Si104": [7.74, 2.42, 10.74], "Si105": [2.14, 3.92, 1.61], "Si106": [5.8, 6.87, 2.28], "Si107": [11.1, 8.06, 8.48], "Si108": [5.38, 0.68, 7.8], "Si109": [5.1, 1.28, 10.8], "Sr110": [2.91, 9.39, 6.31]}}, "gap_in_hse06_ev": 5.89, "gap_in_r2scan_ev": 4.62, "levels": [{"charges": "0/−1", "above_valence_edge_in_hse06_ev": 1.03, "below_conduction_edge_in_hse06_ev": 4.87, "above_valence_edge_in_r2scan_ev": 0.41, "notes_on_hse06": ["Here the spin changes on the atoms beside the Sr, and hardly on the Sr itself."]}], "vertical_levels": [{"from_charge": "0", "to_charge": "−1", "above_valence_edge_in_hse06_ev": 3.25, "below_conduction_edge_in_hse06_ev": 2.64}], "states_in_hse06": [{"charge": "0", "unpaired_electrons": 1, "carriers": "on or beside the defect", "lowest_of_the_charges_tried_at_fermi_levels": "below 1.03 eV", "formation_energy_in_r2scan_ev": 3.87, "bonds_of_the_added_Sr": "O at 2.35, O at 2.40, O at 2.41, O at 2.45, O at 2.50, O at 2.70, O at 2.96 Å", "atoms_with_most_spin": [{"atom": "O36", "spin": 0.52, "from_the_added_atom_angstrom": 2.7, "bonds": "Si at 1.67, La at 2.67, Sr at 2.70 Å"}, {"atom": "O46", "spin": 0.43, "from_the_added_atom_angstrom": 4.7, "bonds": "Si at 1.69, La at 2.43, La at 2.70 Å"}], "other_minima": [{"uncorrected_energy_over_this_in_hse06_ev": 0.21, "unpaired_electrons": 1}, {"uncorrected_energy_over_this_in_hse06_ev": 0.3, "unpaired_electrons": 1, "carriers": "some trapped elsewhere in the film"}], "unpaired_electrons_tried_in_either_method": [1], "starts": {"HSE06": 4, "r²SCAN": 9}, "largest_force_ev_per_angstrom": 0.022, "relaxed_positions_of_atoms_that_moved_over_0.15_angstrom": {"La1": [0.93, 6.69, 3.72], "La4": [4.14, 1.3, 1.95], "La6": [7.07, 10.51, 5.17], "La9": [2.54, 10.17, 9.61], "La10": [7.41, 10.06, 1.3], "La11": [11.67, 1.18, 1.19], "La19": [8.31, 9.57, 8.42], "O20": [2.51, 7.13, 5.51], "O26": [11.41, 2.19, 9.75], "O27": [1.08, 8.54, 2.27], "O30": [10.49, 3.93, 7.91], "O32": [5.0, 0.3, 9.56], "O34": [5.78, 10.19, 3.03], "O36": [1.11, 10.39, 4.32], "O37": [9.59, 0.46, 8.85], "O40": [9.95, 8.16, 1.8], "O41": [7.39, 8.36, 6.47], "O43": [4.72, 7.64, 3.26], "O44": [5.3, 2.28, 7.99], "O48": [6.77, 0.1, 7.42], "O51": [5.26, 0.03, 0.19], "O55": [9.33, 1.96, 11.07], "O57": [10.98, 8.06, 4.3], "O64": [6.88, 1.31, 10.98], "O67": [4.95, 9.33, 5.28], "O73": [7.78, 2.83, 9.0], "O74": [4.57, 2.67, 10.75], "O75": [8.5, 6.15, 7.3], "O78": [3.26, 9.82, 3.31], "O82": [1.18, 10.72, 7.46], "O86": [1.63, 11.1, 1.77], "O89": [8.53, 0.96, 1.75], "Si91": [1.68, 9.93, 2.83], "Si103": [4.71, 9.19, 3.71], "Si104": [7.88, 2.54, 10.65], "Si108": [5.35, 0.6, 7.94], "Si109": [5.24, 1.21, 10.9], "Sr110": [2.8, 9.47, 6.21]}}, {"charge": "−1", "unpaired_electrons": 0, "lowest_of_the_charges_tried_at_fermi_levels": "above 1.03 eV", "formation_energy_in_r2scan_ev": 4.27, "correction_included_in_hse06_ev": 0.21, "bonds_of_the_added_Sr": "O at 2.34, O at 2.38, O at 2.39, O at 2.42, O at 2.42, O at 2.51 Å", "unpaired_electrons_tried_in_either_method": [0], "starts": {"HSE06": 1, "r²SCAN": 7}, "largest_force_ev_per_angstrom": 0.042, "relaxed_positions_of_atoms_that_moved_over_0.15_angstrom": {"La9": [2.67, 10.16, 9.7], "O67": [4.84, 9.76, 4.94], "O78": [3.41, 9.76, 2.66]}}]}